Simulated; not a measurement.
{"formula": "Ba3Hf2S7", "space_group": "I4/mmm", "property": "infrared spectrum", "method": {"name": "r²SCAN+rVV10, from the harmonic vibrations at Γ and the Born charges, with the response to a field in r²SCAN", "program": "dft", "known_error": "In our tests of r²SCAN on 200 measured infrared and Raman lines of 41 crystals, half of the frequencies were within 1.6% and nine in ten within 7%, soft ones worst, but no intensity was compared with a measurement."}, "notes": ["By symmetry, the optical modes are 4A1g + B1g + 5Eg, seen in Raman spectra alone; 5A2u + 6Eu, seen in infrared spectra alone; and B2u, seen in neither.", "Only a few kinds of bond are examined in naming a mode's motion, so it may also stretch others.", "The lines are at their harmonic, transverse frequencies. Stability away from Γ wasn't calculated. Intensities are areas, averaged over directions and for a mole of the formula as it's written. A relative one has the largest as 100, and is null where symmetry forbids the line. Brackets give the direction of the field that is absorbed. Only the main shares of the kinetic energy are given.", "The values leave out spin–orbit coupling."], "caution": "The crystal's structure or ground state is in some doubt; see the notes after the results.", "structure": {"cell": {"a": 4.954, "c": 25.551}, "sites": [["Ba", "2a", 0, 0, 0], ["Ba", "4e", 0, 0, 0.1814], ["Hf", "4e", 0, 0, 0.4002], ["S", "2b", 0, 0, 0.5], ["S", "4e", 0, 0, 0.3024], ["S", "8g", 0, 0.5, 0.0958]], "relaxed_in": "r²SCAN+rVV10", "starting_structure": "a calculated one from the Alexandria database"}, "values": {"infrared_active_lines": 11, "strongest_line_cm-1": 356, "its_intensity_km_per_mol": 3120, "total_intensity_km_per_mol": 9860, "highest_polar_longitudinal_frequency_cm-1": 421, "lines": [{"frequency_cm-1": 37, "symmetry": "Eg", "relative_intensity": null, "raman_active": true, "kinetic_energy": "Ba 44%, Hf 43%"}, {"frequency_cm-1": 46, "symmetry": "Eu (⊥ c)", "relative_intensity": 2, "raman_active": false, "kinetic_energy": "Ba 96%"}, {"frequency_cm-1": 64, "symmetry": "Eu (⊥ c)", "relative_intensity": 3, "raman_active": false, "kinetic_energy": "Ba 53%, Hf 29%, S 18%"}, {"frequency_cm-1": 68, "symmetry": "Eg", "relative_intensity": null, "raman_active": true, "kinetic_energy": "Ba 48%, Hf 46%"}, {"frequency_cm-1": 77, "symmetry": "A2u (∥ c)", "relative_intensity": 0, "raman_active": false, "kinetic_energy": "Ba 76%, Hf 22%"}, {"frequency_cm-1": 89, "symmetry": "Eu (⊥ c)", "relative_intensity": 67, "raman_active": false, "kinetic_energy": "S 73%, Hf 27%"}, {"frequency_cm-1": 100, "symmetry": "A1g", "relative_intensity": null, "raman_active": true, "kinetic_energy": "Ba 93%"}, {"frequency_cm-1": 105, "symmetry": "A1g", "relative_intensity": null, "raman_active": true, "kinetic_energy": "Hf 82%, S 17%"}, {"frequency_cm-1": 111, "symmetry": "A2u (∥ c)", "relative_intensity": 1, "raman_active": false, "kinetic_energy": "Ba 76%, Hf 20%"}, {"frequency_cm-1": 116, "symmetry": "Eu (⊥ c)", "relative_intensity": 54, "raman_active": false, "kinetic_energy": "S 89%"}, {"frequency_cm-1": 116, "symmetry": "Eg", "relative_intensity": null, "raman_active": true, "kinetic_energy": "S 90%"}, {"frequency_cm-1": 123, "symmetry": "Eg", "relative_intensity": null, "raman_active": true, "kinetic_energy": "S 94%"}, {"frequency_cm-1": 134, "symmetry": "B2u", "relative_intensity": null, "raman_active": false, "kinetic_energy": "S 100%"}, {"frequency_cm-1": 138, "symmetry": "Eu (⊥ c)", "relative_intensity": 0, "raman_active": false, "kinetic_energy": "S 100%"}, {"frequency_cm-1": 143, "symmetry": "A2u (∥ c)", "relative_intensity": 46, "raman_active": false, "kinetic_energy": "S 77%, Hf 19%"}, {"frequency_cm-1": 147, "symmetry": "B1g", "relative_intensity": null, "raman_active": true, "kinetic_energy": "S 100%"}, {"frequency_cm-1": 208, "symmetry": "A1g", "relative_intensity": null, "raman_active": true, "kinetic_energy": "S 82%"}, {"frequency_cm-1": 293, "symmetry": "A2u (∥ c)", "relative_intensity": 41, "raman_active": false, "kinetic_energy": "S 96%", "motion": "stretches Hf–S"}, {"frequency_cm-1": 338, "symmetry": "A1g", "relative_intensity": null, "raman_active": true, "kinetic_energy": "S 94%", "motion": "stretches Hf–S"}, {"frequency_cm-1": 355, "symmetry": "Eg", "relative_intensity": null, "raman_active": true, "kinetic_energy": "S 96%", "motion": "stretches Hf–S"}, {"frequency_cm-1": 356, "symmetry": "Eu (⊥ c)", "relative_intensity": 100, "raman_active": false, "kinetic_energy": "S 96%", "motion": "stretches Hf–S"}, {"frequency_cm-1": 387, "symmetry": "A2u (∥ c)", "relative_intensity": 2, "raman_active": false, "kinetic_energy": "S 98%", "motion": "stretches Hf–S"}]}, "ground_state": {"method": "r²SCAN+rVV10", "program": "dft", "energy_above_hull_meV_per_atom": 5, "magnetic_order": "none"}, "notes_on_the_results": {"notes": ["The Born charges, as means over directions and each element's atoms, are 2.78 for Ba, 6.79 for Hf and −3.13 for S. A line's dipole needn't follow from the mean Born charges, since their principal values run from −5.81 to −1.69 for S.", "The remaining notes are on the crystal's structure and ground state.", "At its size, the gap in r²SCAN+rVV10 is typically 20 to 40% too narrow, by our tests, and can be under half the real one."]}, "run_times": {"this_property": ["r²SCAN+rVV10 finite-difference Γ-point phonons with their ground state (12 atoms, 100 k-points): 54 s on 16 vCPUs (AMD EPYC).", "r²SCAN DFPT permittivity and Born charges with their ground state (12 atoms, 100 k-points, further k-points of its own for the field's response): 45 s on 16 vCPUs (AMD EPYC).", "Together these used 26 vCPU-minutes."]}}